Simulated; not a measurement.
{"formula": "Yb4MgPd", "space_group": "F-43m", "property": "relaxed structure and formation energy", "method": {"name": "r²SCAN", "program": "dft", "known_error": "On alloys and other crystals with few anions or none in our tests, it missed measured formation enthalpies by 0.05 eV per atom and volumes by 1.5% on average. Its competing phases and elements may have used any of our builds. Put on one zero, their energies agreed within 0.13 meV per atom in nine of ten, but about one magnetic run in fifty ended in another state."}, "notes": ["A learned potential took the relaxation's first steps, and DFT finished it. No distortion of lower symmetry was looked for, except any that an order of spins or orbitals brings, so the crystal may be unstable against one.", "The values with spin–orbit coupling rest on a further run, with no atom moved. All the others leave it out.", "The hull is built from a list of measured and predicted phases of these elements, in the same method. Most of those were relaxed by a learned potential and then loosely by DFT, which in a few left the potential's cell as it was.", "In our tests the cohesive energies of 22 transition metals missed by 0.4 eV per atom on average, and a compound carries its elements' errors in proportion.", "The states at the Fermi level are averaged over about 0.1 eV.", "A label such as Yb1 counts that element's sites, in the structure's order.", "The formation energy is relative to fcc Yb, hcp Mg and fcc Pd (ferromagnetic in r²SCAN, unlike the real metal; the moments lower that metal by about 10 meV per Pd atom).", "Our list of phases has no other structure of this formula, so none was compared.", "The relaxed crystal is itself among the listed phases, one from the Materials Project.", "r²SCAN binds trivalent Yb too weakly, by about 0.6 eV for each Yb atom beyond its usual error, and divalent YbCl₂ by 0.4, in our tests against measurement. It also puts Yb's filled 4f levels too high, which narrows the gap of a compound of divalent Yb or closes it."], "caution": "Some of these results are doubtful; see the notes after them.", "structure": {"cell": {"a": 13.999}, "sites": [["Yb", "16e", 0.0967, 0.0967, 0.0967], ["Yb", "24f", 0.3088, 0, 0], ["Yb", "24g", 0.5574, 0.25, 0.25], ["Mg", "16e", 0.329, 0.329, 0.329], ["Pd", "16e", 0.8906, 0.8906, 0.8906]], "relaxed_in": "r²SCAN", "before_relaxation": {"source": "a calculated one from the Materials Project", "space_group": "F-43m", "cell": {"a": 14.32}, "sites": [["Yb", "16e", 0.0935, 0.0935, 0.0935], ["Yb", "24f", 0.3057, 0, 0], ["Yb", "24g", 0.5584, 0.25, 0.25], ["Mg", "16e", 0.3282, 0.3282, 0.3282], ["Pd", "16e", 0.8898, 0.8898, 0.8898]]}}, "values": {"formation_energy_eV_per_atom": -0.381, "energy_above_hull_meV_per_atom": 0, "cohesive_energy_eV_per_atom": 2.7, "band_gap_eV": 0.0, "states_at_fermi_level_per_eV_per_atom": 1.07, "unenhanced_sommerfeld_coefficient_mJ_per_K2_per_mol_of_atoms": 2.52, "density_g_per_cm3": 7.97, "volume_Å3_per_atom": 28.58, "magnetic_order": "none", "formation_energy_with_spin_orbit_eV_per_atom": -0.39, "band_gap_with_spin_orbit_eV": 0.0, "states_at_fermi_level_with_spin_orbit_per_eV_per_atom": 2.75, "dimensions_of_bonding": 3, "is_polar": false, "nearest_neighbours_Å": {"Yb–Pd": 2.88, "Mg–Mg": 3.13, "Yb–Mg": 3.4}, "neighbours": {"Yb1": "3 Pd at 2.90 Å, 9 Yb (3 at 3.53, 3 at 3.72 and 3 at 3.83 Å) and 3 Mg at 3.57 Å", "Yb2": "2 Mg at 3.40 Å, 10 Yb (2 at 3.53, 4 at 3.68 and 4 at 3.78 Å) and 2 Pd at 3.53 Å", "Yb3": "2 Pd at 2.88 Å (151° apart), 2 Mg at 3.56 Å and 10 Yb (4 at 3.68, 2 at 3.72 and 4 at 3.81 Å)", "Mg": "3 Mg at 3.13 Å and 9 Yb (3 at 3.40, 3 at 3.56 and 3 at 3.57 Å) [icosahedron]", "Pd": "9 Yb (3 at 2.88, 3 at 2.90 and 3 at 3.53 Å)"}, "lowest_mixture_of_other_formulas": [{"formula": "Yb3Pd", "space_group": "Pnma", "share_of_atoms": 0.667, "formation_energy_eV_per_atom": -0.516, "structure_is_from": "the Materials Project"}, {"formula": "YbMg2", "space_group": "P6_3/mmc", "share_of_atoms": 0.25, "formation_energy_eV_per_atom": -0.126, "structure_is_from": "the Materials Project"}, {"formula": "Yb", "space_group": "Im-3m", "share_of_atoms": 0.083, "formation_energy_eV_per_atom": -0.024, "lies_below_the_elements_reference": true, "structure_is_from": "the Materials Project"}], "energy_above_that_mixture_meV_per_atom": -4}, "notes_on_the_results": {"notes": ["No lower state came from starting with parallel or opposed spins.", "Spin–orbit coupling's change in the states at the Fermi level is so large that it may come from a sharp peak in the density of states, and is then unreliable."]}, "run_times": {"relaxation_and_ground_state": ["r²SCAN single point, 3 runs (24 atoms): from 57 s (4×4×4 k-mesh, light settings) to 3.4 min (16 k-points, spin-polarised) on 4 vCPUs (Intel Xeon), summing to 6.0 min.", "r²SCAN single point, 10 runs (spin-polarised, light settings): from 17 s to 2.4 min (both of those: 24 atoms, 4×4×4 k-mesh) on 16 vCPUs, summing to 10 min.", "r²SCAN relaxation (24 atoms, 4×4×4 k-mesh, 5 steps): 26 s on 16 vCPUs (AMD EPYC).", "r²SCAN single point with band energies (24 atoms, 4×4×4 k-mesh, bands at 32 k-points): 75 s on 16 vCPUs (Intel Xeon).", "r²SCAN single point with density of states (24 atoms, 3×3×3 k-mesh, 6×6×6 k-mesh for the density of states): 12 s on 16 vCPUs (AMD EPYC).", "r²SCAN+SOC single point with density of states (24 atoms, 3×3×3 k-mesh, 6×6×6 k-mesh for the density of states): 76 s on 16 vCPUs (AMD EPYC).", "Together these used 4.0 vCPU-hours."]}}